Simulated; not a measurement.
{"formula": "LaZnFeTiO6", "space_group": "Pc", "property": "electric field gradients and quadrupole couplings", "method": {"name": "r²SCAN+U (U = 2.5 eV on Fe and 1.4 eV on Ti)", "program": "dft", "known_error": "In our tests on 74 crystals, none a known magnet or with a U, 83 quadrupole couplings lay typically 10% from the measured ones, but small ones can be far off, and in four salts with nearly degenerate d orbitals Fe's Mössbauer splittings were mostly 1.6 to 3 times too large."}, "notes": ["The gradients are for atoms at rest. Vzz is the tensor's principal value of largest size. A coupling is the size of eQVzz/h, for the isotope's tabulated quadrupole moment Q (Stone, IAEA, INDC(NDS)-0833, 2021). A site's number counts its element's sites in the structure's order.", "The gradients are those of the magnetic state, whose order, uneven filling of the orbitals or slight distortion can give a site a gradient or an asymmetry that the structure's symmetry forbids. Where it makes a site's atoms differ, the largest is given. An NQR line leaves out the hyperfine field of that order, which would split it.", "The remaining notes are on the crystal's structure and ground state.", "In our tests on oxides, the gap in r²SCAN with a U missed measured ones by 0.5 eV on average, and was about as often too wide as too narrow.", "r²SCAN+U can choose the wrong magnetic order, or give one to a crystal that really has none."], "caution": "Some of these results are doubtful; see the notes after them.", "structure": {"cell": {"a": 5.349, "b": 6.135, "c": 9.103, "beta": 125.83}, "sites": [["La", "2a", 0, 0.1555, 0], ["Zn", "2a", 0.4987, 0.1451, 0.5007], ["Fe", "2a", 0.2414, 0.3099, 0.7408], ["Ti", "2a", 0.7511, 0.3116, 0.257], ["O", "2a", 0.062, 0.103, 0.3028], ["O", "2a", 0.3726, 0.4262, 0.2063], ["O", "2a", 0.4665, 0.0941, 0.7006], ["O", "2a", 0.533, 0.2306, 0.0038], ["O", "2a", 0.8448, 0.2255, 0.498], ["O", "2a", 0.95, 0.4395, 0.7909]], "relaxed_in": "r²SCAN+U (U = 2.5 eV on Fe and 1.4 eV on Ti)", "starting_structure": "a calculated one from the Alexandria database"}, "values": {"sites": {"La": {"Vzz_1e21_V_per_m2": 11.6, "asymmetry": 0.59, "Vzz_axis": "at 83° to its shortest bond (to O)", "isotope": "139La", "quadrupole_coupling_size_MHz": 57.7, "highest_NQR_line_MHz": 11.9}, "Zn": {"Vzz_1e21_V_per_m2": 11.7, "asymmetry": 0.51, "isotope": "67Zn", "quadrupole_coupling_size_MHz": 34.6, "highest_NQR_line_MHz": 9.92}, "Fe": {"Vzz_1e21_V_per_m2": -3.5, "asymmetry": 0.33}, "Ti": {"Vzz_1e21_V_per_m2": -4.86, "asymmetry": 0.71, "isotope": "49Ti", "quadrupole_coupling_size_MHz": 29.0, "highest_NQR_line_MHz": 5.89}, "O1": {"Vzz_1e21_V_per_m2": 2.93, "asymmetry": 0.22, "isotope": "17O", "quadrupole_coupling_size_MHz": 1.82, "highest_NQR_line_MHz": 0.54}, "O2": {"Vzz_1e21_V_per_m2": 4.15, "asymmetry": 0.36, "isotope": "17O", "quadrupole_coupling_size_MHz": 2.57, "highest_NQR_line_MHz": 0.752}, "O3": {"Vzz_1e21_V_per_m2": -3.28, "asymmetry": 0.83, "isotope": "17O", "quadrupole_coupling_size_MHz": 2.03, "highest_NQR_line_MHz": 0.552}, "O4": {"Vzz_1e21_V_per_m2": 2.72, "asymmetry": 0.78, "isotope": "17O", "quadrupole_coupling_size_MHz": 1.68, "highest_NQR_line_MHz": 0.461}, "O5": {"Vzz_1e21_V_per_m2": -5.18, "asymmetry": 0.52, "isotope": "17O", "quadrupole_coupling_size_MHz": 3.2, "highest_NQR_line_MHz": 0.918}, "O6": {"Vzz_1e21_V_per_m2": 3.08, "asymmetry": 0.66, "isotope": "17O", "quadrupole_coupling_size_MHz": 1.91, "highest_NQR_line_MHz": 0.534}}}, "ground_state": {"method": "r²SCAN+U", "program": "dft", "energy_above_hull_meV_per_atom": 89, "magnetic_order": "antiferromagnetic"}, "notes_on_the_results": {"notes": ["Where the asymmetry is near 1, Vzz's sign and axis say little."]}, "run_times": {"this_property": ["r²SCAN+U single point with electric field gradients (20 atoms, 144 k-points, spin-polarised): 55 s on 16 vCPUs (AMD EPYC)."]}}